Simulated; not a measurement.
{"formula": "Y6RuBr10", "space_group": "P-1", "property": "refractive index and optical absorption", "method": {"name": "r²SCAN+rVV10 by independent particles, moved to HSE06's gap, without excitons, local fields, phonons or spin–orbit coupling", "program": "dft", "known_error": "We have no test on magnets, and in our tests on 54 other crystals with direct gaps over 1.2 eV, it missed the refractive index measured below the gap by 3% on average."}, "notes": ["The onsets share the error of HSE06's gap. We have no test on such magnets, and in our tests on 44 magnetic insulators of 3d metals HSE06 missed the measured gap by 0.7 eV on average.", "The remaining notes are on the crystal's structure and ground state.", "r²SCAN+rVV10 can choose the wrong magnetic order, or give one to a crystal that really has none."], "caution": "Some of these results are doubtful; see the notes after them.", "structure": {"cell": {"a": 7.266, "b": 9.012, "c": 9.009, "alpha": 108.52, "beta": 97.18, "gamma": 106.27}, "sites": [["Y", "2i", 0.026, 0.6997, 0.9063], ["Y", "2i", 0.1221, 0.043, 0.7516], ["Y", "2i", 0.3772, 0.144, 0.1865], ["Ru", "1a", 0, 0, 0], ["Br", "2i", 0.0899, 0.3716, 0.8202], ["Br", "2i", 0.1977, 0.7297, 0.6376], ["Br", "2i", 0.2658, 0.0871, 0.4651], ["Br", "2i", 0.3671, 0.4677, 0.2792], ["Br", "2i", 0.4505, 0.8168, 0.0886]], "relaxed_in": "r²SCAN+rVV10", "starting_structure": "a calculated one from the Open Quantum Materials Database"}, "values": {"refractive_index_at_long_wavelengths": 2.62, "electronic_permittivity": 6.87, "refractive_index_at_589_nm": 2.61, "refractive_index_at_589_nm_by_polarisation": {"at 18° from a": 2.49, "at 34° from b": 2.63, "nearly perpendicular to the ab plane": 2.7}, "birefringence_at_long_wavelengths": 0.301, "birefringence_at_589_nm": 0.214, "abbe_number": null, "onset_of_direct_absorption_at_1_per_μm_eV": 0.7, "onset_above_band_gap_eV": 0.03, "onset_of_direct_absorption_at_10_per_μm_eV": 2.16, "direct_absorption_at_589_nm_per_μm": 8.5, "efficiency_of_an_ideal_solar_cell_0.5_μm_thick_by_direct_absorption_percent": 21.1}, "ground_state": {"method": "r²SCAN+rVV10", "program": "dft", "energy_above_hull_meV_per_atom": 4, "magnetic_order": "antiferromagnetic"}, "notes_on_the_results": {"notes": ["Every transition is moved up by 0.35 eV, which makes the least direct gap 0.69 eV, as in HSE06. That is also its band gap, to within 0.02 eV.", "The transition across r²SCAN+rVV10's least direct gap is forbidden or nearly so: its Kane energy 2|p|²/m is under 0.01 eV. The first transition at that point whose mean Kane energy is 1 eV or more lies 1.93 eV higher.", "Some polarisation reaches 1 per μm at 0.69 eV, and each has done so by 1.12 eV. But they don't all reach it at once until 1.69 eV.", "Up to 8 eV, the mean ε₂, smoothed by 0.1 eV, has 6 peaks, of which the lowest in energy and the most prominent are 2.9 at 0.8 eV, 4.1 at 3.2 eV, 5.2 at 5.0 eV and 5.1 at 7.9 eV.", "Light of 589 nm lies above the direct gap, so the index there is the real part of a complex one, which we haven't tested and which can change fast with the wavelength. The mean index rises by 0.0977 from 656 to 486 nm, for an Abbe number of 16.5, which doesn't count, since the crystal absorbs at or near those wavelengths.", "The mean indices, the absorption, its onsets and the efficiency are from n and k averaged over the three principal polarisations, whose permittivities are the eigenvalues of the complex tensor. The electronic permittivity is the mean of those eigenvalues in the static limit, and so needn't be the mean index squared. At 589 nm the three polarisations have indices of 2.55, 2.61 and 2.67, and coefficients 4πk/λ of 15, 3.8 and 6.3 per μm. The principal polarisations aren't all linear here, so their indices differ from those of linear ones, which give the birefringence. The onsets that are given for single polarisations are for linear ones, which needn't be these. Where the polarisations differ much, a real film or powder can be far from their mean, depending on its grains' size and orientation.", "Sunlight (AM1.5G) offers 61.1 mA/cm² above the band gap of 0.67 eV, of which a film 500 nm thick on a mirror, with no reflection at its front, absorbs 57.5. With only the radiative loss of a perfect absorber with that gap, a film's efficiency would be 21.1%. That is as uncertain as the absorption near the edge.", "The shift exceeds the gap that it corrects, so the strength of the absorption near the edge is uncertain. Where that absorption is strong, the index is uncertain too, even at long wavelengths. In a magnet one shift for all transitions is crude, and those within an ion's own shell, which colour many such crystals, are missing.", "The remaining notes are on the crystal's structure and ground state.", "In r²SCAN+rVV10, a gap as narrow as this crystal's is often half the real one, or less."]}, "run_times": {"this_property": ["HSE06 single point with band energies (34 atoms, 6 k-points, bands at 6 k-points, spin-polarised): 1.7 min on 32 vCPUs (Intel Xeon).", "PBEsol+U single point (34 atoms, 4 k-points, spin-polarised): 27 s on 4 vCPUs (Intel Xeon).", "HSE06 single point (34 atoms, 6 k-points, spin-polarised): 64 s on 32 vCPUs (Intel Xeon).", "r²SCAN+rVV10 single point with independent-particle optics (34 atoms, 48 k-points, 12-point k-mesh for the optics, 403 bands, k·p interpolation between the k-points, spin-polarised): 6.5 min on 16 vCPUs (Intel Xeon).", "r²SCAN+rVV10 single point with independent-particle optics (34 atoms, 48 k-points, 1 k-point for the optics, 114 empty bands, spin-polarised): 5.5 min on 16 vCPUs (Intel Xeon).", "Together these used 4.7 vCPU-hours."]}}